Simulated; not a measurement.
{"material": "amorphous As₃₈Ge₃₂Te₃₀", "nominal_atomic_percent": {"As": 38.0, "Ge": 32.0, "Te": 30.0}, "how_its_cells_were_made": "A learned potential (a NEP) cooled 6 melts of about 100 atoms (starting temperature 1200 K) at 0.7 K/ps, under 0.3 GPa, and another, PET-MAD, annealed them. VASP, in r²SCAN+rVV10 without spin, then relaxed each glass's atoms and volume at 0 K. The melts were cooled under a load, which was chosen to bring six trial glasses near their measured densities. So fast a quench leaves more disorder than a real glass has, and the composition may really crystallise or unmix.", "cell": "Number 2 of 6. One cell's values scatter about the glass's.", "atoms_in_the_cell": {"As": 38, "Ge": 32, "Te": 30}, "structure": {"method": "A learned potential's quench, last relaxed in r²SCAN+rVV10 by our DFT code.", "cubic_cell_side_angstrom": 14.172, "positions_angstrom": {"As": [[1.49, 3.79, 4.94], [8.16, 11.44, 0.62], [0.1, 7.33, 13.8], [10.77, 8.04, 9.06], [4.08, 8.64, 6.31], [11.42, 10.47, 9.13], [2.14, 12.17, 6.37], [13.48, 10.15, 2.12], [5.74, 7.73, 4.74], [12.48, 8.82, 5.5], [9.83, 3.76, 1.57], [8.13, 6.09, 8.05], [10.69, 10.32, 4.61], [10.84, 4.03, 13.56], [1.21, 11.08, 13.09], [12.66, 0.74, 1.45], [1.09, 11.56, 9.65], [7.47, 2.36, 9.85], [5.69, 9.16, 8.19], [6.8, 0.58, 11.46], [10.58, 1.84, 12.34], [0.52, 12.08, 4.53], [0.33, 9.58, 4.28], [3.57, 11.78, 12.7], [0.95, 9.61, 11.14], [9.74, 8.19, 13.28], [12.67, 12.48, 5.9], [13.45, 3.99, 13.19], [1.34, 10.18, 7.65], [0.42, 1.65, 4.23], [7.86, 9.19, 1.59], [5.91, 9.11, 12.47], [9.38, 0.28, 13.79], [8.34, 8.26, 9.39], [0.74, 2.76, 8.9], [0.83, 3.65, 0.92], [11.87, 8.32, 1.51], [13.27, 2.88, 2.52]], "Ge": [[10.26, 1.3, 1.61], [3.45, 11.99, 10.18], [4.46, 1.22, 11.49], [12.71, 10.04, 11.2], [7.73, 4.04, 0.17], [12.86, 1.62, 13.31], [7.86, 7.47, 5.98], [6.64, 11.63, 12.61], [4.55, 13.53, 2.56], [3.59, 2.97, 3.83], [10.2, 0.82, 5.62], [1.26, 3.2, 11.35], [7.35, 1.64, 13.64], [2.43, 3.73, 7.32], [2.96, 14.15, 13.05], [9.84, 2.14, 9.09], [3.3, 8.24, 1.33], [9.87, 8.7, 2.96], [13.16, 4.43, 8.54], [13.06, 10.45, 7.25], [9.67, 10.66, 13.03], [6.65, 1.22, 7.71], [6.48, 9.8, 3.54], [0.5, 5.97, 1.62], [4.04, 10.91, 5.33], [1.15, 9.27, 0.63], [11.13, 14.04, 9.34], [5.01, 3.3, 7.4], [7.86, 7.71, 11.77], [4.64, 6.94, 13.72], [4.02, 3.02, 1.25], [12.59, 1.75, 5.74]], "Te": [[12.46, 6.21, 2.93], [5.84, 5.22, 1.56], [6.22, 1.42, 1.86], [13.99, 6.9, 8.59], [0.68, 0.48, 11.74], [7.63, 5.12, 11.91], [4.1, 10.46, 2.52], [2.52, 6.22, 8.22], [3.46, 0.34, 9.27], [2.27, 0.31, 1.34], [5.68, 5.54, 8.79], [9.35, 13.87, 3.46], [5.41, 11.78, 8.46], [12.06, 11.61, 13.19], [8.63, 11.39, 10.74], [12.23, 4.3, 6.12], [11.67, 7.56, 11.6], [3.9, 3.69, 11.48], [5.47, 4.33, 5.04], [9.13, 9.71, 6.62], [11.03, 4.36, 10.02], [9.54, 13.21, 7.4], [2.48, 6.62, 3.18], [8.78, 2.84, 6.65], [9.19, 6.4, 4.02], [3.95, 0.59, 4.89], [6.43, 12.06, 4.94], [4.29, 8.68, 10.46], [13.5, 0.18, 7.67], [2.15, 6.45, 12.49]]}}, "density": {"method": "The volume that VASP's r²SCAN+rVV10 gave after the learned potential's quench.", "known_error": "It was about 4% under the measured density in 32 chalcogenide glasses and films.", "g_per_cm3": 5.25}, "thermal_conductivity": {"method": "Calculated by the harmonic theory of Allen and Feldman, in r²SCAN+rVV10 without spin, by our plane-wave PAW DFT code. That relaxed the cell's atoms again at its volume, to 0.003 eV/Å, and found its force constants by perturbation theory, at 300 eV and Γ. They were interpolated to 4×4×4 wavevectors. The long-ranged forces of the Born charges are left out in this cell, where the filled and empty levels at that k-point, which may be a defect's, lie within 0.5 eV, and the levels there are smeared by 0.05 eV. A mode's diffusivity sums its couplings to the others by the heat flux, and we gave that sum's delta function a Gaussian's standard deviation of 0.41 meV, which is four spacings of the lower half of the modes. The modes have Bose–Einstein statistics, and the structure is frozen at every temperature. Anharmonicity, the long free paths of sound waves, any electrons' heat and a film's interfaces are left out.", "known_error": "It usually reads low, and it failed its check on changes. For about 35 chalcogenide glasses and films at room temperature, it gave a median of about 0.75 of the measured value, and 0.6 to 1.15 for eight in ten. Most bulk selenides read about 0.7, as did Ge₂Sb₂Te₅, the best-measured film, while one laboratory's films and two Te-rich glasses mostly read high. It followed the changes among bulk Ge–Ga–Se glasses, but among like tellurides it did worse than assuming none. Other temperatures are unchecked, and many such glasses soften or crystallise below 600 K.", "at_300_k_w_per_m_k": 0.166, "along_x_y_and_z_at_300_k_w_per_m_k": [0.197, 0.131, 0.17], "by_temperature_w_per_m_k": {"100 K": 0.15, "150 K": 0.16, "200 K": 0.163, "250 K": 0.165, "300 K": 0.166, "400 K": 0.167, "500 K": 0.168, "600 K": 0.168}}, "run_times": ["r²SCAN+rVV10 relaxation, perturbation theory and Allen–Feldman sums in our DFT code (100 atoms): 895 s on 16 vCPUs (AMD EPYC)."]}